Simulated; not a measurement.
{"material": "amorphous Ge₂₉Sn₂₇In₂₃Zn₂₁ oxide", "nominal_atomic_percent": {"Ge": 10.84, "In": 8.6, "O": 62.62, "Sn": 10.09, "Zn": 7.85}, "how_its_cells_were_made": "The learned potential PET-MAD-S 1.6 cooled 6 melts of about 100 atoms (starting temperature 3300 to 4100 K) at 72 to 91 K/ps, with its pressure corrected to DFT's, to 45% of their starting temperature, and then to 300 K in a few ps. VASP, in r²SCAN+rVV10 without spin, then relaxed each glass's atoms and volume at 0 K. Springs kept the hot anions from pairing. So fast a quench leaves more disorder than a real glass has, and the composition may really crystallise or unmix.", "cell": "Number 3 of 6. One cell's values scatter about the glass's.", "atoms_in_the_cell": {"Ge": 11, "In": 10, "O": 65, "Sn": 10, "Zn": 8}, "structure": {"method": "A learned potential's quench, last relaxed in r²SCAN+rVV10 by our DFT code.", "cubic_cell_side_angstrom": 10.947, "positions_angstrom": {"Ge": [[0.85, 7.26, 4.26], [0.08, 1.6, 4.9], [5.14, 8.41, 5.22], [3.14, 3.51, 0.99], [7.9, 6.67, 9.24], [2.38, 7.32, 0.28], [0.1, 3.81, 0.29], [9.81, 9.88, 3.9], [4.53, 8.29, 2.01], [8.81, 9.69, 8.95], [0.86, 5.56, 6.54]], "In": [[3.16, 7.81, 7.76], [6.73, 3.69, 4.27], [10.33, 4.54, 3.78], [2.81, 4.72, 8.94], [9.32, 1.49, 2.18], [4.01, 10.81, 6.99], [2.26, 10.18, 3.78], [10.77, 9.94, 0.67], [7.51, 6.69, 3.8], [3.71, 5.57, 4.06]], "O": [[1.62, 6.41, 7.98], [5.95, 10.91, 2.24], [10.72, 2.51, 3.36], [3.74, 9.59, 5.16], [0.52, 7.25, 5.96], [6.34, 4.07, 6.28], [3.21, 9.41, 1.97], [2.45, 7.14, 3.59], [10.4, 6.67, 3.32], [10.76, 10.82, 2.59], [1.57, 10.83, 10.89], [3.3, 8.29, 10.03], [8.91, 0.25, 0.58], [0.77, 7.96, 0.89], [0.57, 9.03, 4.04], [9.46, 6.76, 10.21], [8.66, 2.96, 7.94], [4.57, 1.3, 5.6], [4.88, 10.82, 10.51], [10.85, 4.25, 9.58], [3.1, 3.85, 2.69], [10.09, 0.15, 5.19], [7.5, 1.7, 5.24], [4.55, 3.42, 8.63], [4.92, 9.09, 7.87], [10.91, 5.01, 1.55], [3.75, 6.86, 1.35], [5.89, 8.65, 0.93], [7.41, 9.76, 10.06], [10.4, 2.86, 5.88], [7.75, 2.94, 2.49], [10.22, 5.16, 7.28], [6.31, 7.25, 9.78], [6.28, 9.89, 5.5], [1.61, 3.96, 7.37], [6.5, 2.52, 10.93], [4.12, 7.04, 5.86], [8.81, 8.53, 4.52], [5.77, 5.4, 3.53], [5.4, 2.22, 3.45], [1.67, 5.91, 10.48], [10.45, 9.74, 9.51], [3.91, 4.62, 10.86], [6.63, 7.38, 5.66], [8.23, 5.79, 1.86], [0.11, 1.31, 8.42], [2.15, 9.69, 7.56], [3.99, 2.01, 0.57], [2.97, 0.9, 2.78], [7.35, 5.03, 10.15], [5.49, 8.11, 3.46], [5.96, 1.08, 8.01], [1.12, 5.08, 4.82], [8.48, 10.59, 7.47], [3.21, 1.03, 8.6], [1.78, 1.2, 5.08], [8.49, 4.94, 4.68], [8.22, 10.78, 3.24], [7.46, 5.87, 7.77], [9.54, 2.93, 0.55], [3.67, 3.87, 5.28], [1.58, 2.93, 0.4], [9.08, 8.64, 1.52], [8.51, 8.13, 8.17], [4.33, 6.05, 8.32]], "Sn": [[9.93, 6.82, 1.32], [7.71, 1.45, 7.19], [7.78, 3.97, 0.77], [4.94, 1.74, 9.64], [5.39, 9.01, 9.83], [7.5, 9.95, 1.26], [6.31, 0.45, 4.21], [1.46, 0.01, 8.93], [10.72, 3.15, 7.86], [3.38, 2.27, 4.14]], "Zn": [[3.26, 0.14, 0.9], [0.07, 6.24, 9.19], [5.7, 5.92, 6.85], [5.74, 1.8, 1.59], [8.34, 4.62, 6.68], [7.96, 8.73, 6.29], [4.75, 3.06, 6.74], [5.45, 5.31, 9.78]]}}, "density": {"method": "The volume that VASP's r²SCAN+rVV10 gave after the learned potential's quench.", "known_error": "It was 4% from the measured density (root mean square) in 45 oxide glasses and dense films.", "g_per_cm3": 5.95}, "thermal_conductivity": {"method": "Calculated by the harmonic theory of Allen and Feldman, in r²SCAN+rVV10 without spin, by our plane-wave PAW DFT code. That relaxed the cell's atoms again at its volume, to 0.003 eV/Å, and found its force constants by perturbation theory, at 500 eV and Γ. They were interpolated to 4×4×4 wavevectors, with the long-ranged forces of the Born charges. A mode's diffusivity sums its couplings to the others by the heat flux, and we gave that sum's delta function a Gaussian's standard deviation of 1 meV, which is four spacings of the lower half of the modes. The modes have Bose–Einstein statistics, and the structure is frozen at every temperature. Anharmonicity, the long free paths of sound waves, any electrons' heat and a film's interfaces are left out.", "known_error": "It usually reads low, and it failed its check on films. For about 55 bulk oxide glasses at room temperature, it gave a median 0.8 of the measured value, and 0.65 to 1.1 for eight in ten. About a quarter of those were measured as diffusivities, which we multiplied by our own heat capacities. For 19 oxide and nitride films the median was 0.8 too, but that range was 0.5 to 1.6, and it predicted the changes between one laboratory's films no better than assuming none. In–Zn and In–Ga–Zn oxides read 0.45 to 0.75, and no oxide of Hf or Zr could be checked. Other temperatures are nearly unchecked, and the cold values can be much lower still, as Si₃N₄'s was at 100 K.", "at_300_k_w_per_m_k": 0.723, "along_x_y_and_z_at_300_k_w_per_m_k": [0.675, 0.764, 0.731], "by_temperature_w_per_m_k": {"100 K": 0.411, "150 K": 0.539, "200 K": 0.624, "250 K": 0.683, "300 K": 0.723, "400 K": 0.773, "500 K": 0.8, "600 K": 0.816}}, "dielectric_response": {"method": "Perturbation theory in r²SCAN+rVV10 by our DFT code, on a shifted 2×2×2 mesh, with the ions' part from the harmonic modes at Γ. One soft mode can dominate that part in a cell.", "known_error": "These weren't themselves checked against measurements. In 356 oxide cells both constants were a median 2% above those of a method in VASP, whose static constant erred by about 25% against measured oxides. That one was 1.6 to 1.8 times too high for five of nine films with much La or Zr, and only 0.4 to 0.6 of the four highest measured constants, those of Nb₂O₅, SrTa₂O₆, LaLuO₃ and a bismuth borate.", "electronic_dielectric_constant": 4.04, "static_dielectric_constant": 14.7, "mean_born_charges_e": {"Ge": 3.56, "In": 3.3, "O": -2.0, "Sn": 4.0, "Zn": 2.22}}, "run_times": ["r²SCAN+rVV10 relaxation, perturbation theory with a field and Allen–Feldman sums in our DFT code (104 atoms): 703 s on 16 vCPUs (AMD EPYC)."]}